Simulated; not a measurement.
{"formula": "MgFeGe2O6", "space_group": "C2/c", "property": "electric field gradients and quadrupole couplings", "method": {"name": "r²SCAN+U (U = 2.5 eV on Fe)", "program": "dft", "known_error": "In our tests on 74 crystals, none a known magnet or with a U, 83 quadrupole couplings lay typically 10% from the measured ones, but small ones can be far off, and in four salts with nearly degenerate d orbitals Fe's Mössbauer splittings were mostly 1.6 to 3 times too large."}, "notes": ["The gradients are for atoms at rest. Vzz is the tensor's principal value of largest size. A coupling is the size of eQVzz/h, for the isotope's tabulated quadrupole moment Q (Stone, IAEA, INDC(NDS)-0833, 2021). A site's number counts its element's sites in the structure's order.", "The gradients are those of the magnetic state, whose order, uneven filling of the orbitals or slight distortion can give a site a gradient or an asymmetry that the structure's symmetry forbids. Where it makes a site's atoms differ, the largest is given. An NQR line leaves out the hyperfine field of that order, which would split it.", "The remaining notes are on the crystal's structure and ground state.", "In our tests on oxides, the gap in r²SCAN with a U missed measured ones by 0.5 eV on average, and was about as often too wide as too narrow.", "r²SCAN+U can choose the wrong magnetic order, or give one to a crystal that really has none."], "caution": "Some of these results are doubtful; see the notes after them.", "values": {"sites": {"Mg": {"Vzz_1e21_V_per_m2": -1.9, "asymmetry": 0.14, "Vzz_axis": "towards a neighbouring O", "isotope": "25Mg", "quadrupole_coupling_size_MHz": 9.12, "highest_NQR_line_MHz": 2.73}, "Fe": {"Vzz_1e21_V_per_m2": 18.0, "asymmetry": 0.25}, "Ge": {"Vzz_1e21_V_per_m2": -10.9, "asymmetry": 0.46, "isotope": "73Ge", "quadrupole_coupling_size_MHz": 51.8, "highest_NQR_line_MHz": 8.49}, "O1": {"Vzz_1e21_V_per_m2": 11.0, "asymmetry": 0.39, "isotope": "17O", "quadrupole_coupling_size_MHz": 6.82, "highest_NQR_line_MHz": 1.99}, "O2": {"Vzz_1e21_V_per_m2": 9.66, "asymmetry": 0.22, "isotope": "17O", "quadrupole_coupling_size_MHz": 5.98, "highest_NQR_line_MHz": 1.78}, "O3": {"Vzz_1e21_V_per_m2": -10.8, "asymmetry": 0.86, "isotope": "17O", "quadrupole_coupling_size_MHz": 6.7, "highest_NQR_line_MHz": 1.81}}}, "structure": {"cell": {"a": 9.671, "b": 9.041, "c": 5.174, "beta": 99.8}, "sites": [["Mg", "4e", 0, 0.2294, 0.25], ["Fe", "4e", 0, 0.5913, 0.25], ["Ge", "8f", 0.198, 0.0941, 0.7886], ["O", "8f", 0.1147, 0.2391, 0.6151], ["O", "8f", 0.1194, 0.405, 0.141], ["O", "8f", 0.1395, 0.0696, 0.0997]], "relaxed_in": "r²SCAN+U (U = 2.5 eV on Fe)", "starting_structure": "a calculated one from the Materials Project"}, "ground_state": {"method": "r²SCAN+U", "program": "dft", "energy_above_hull_meV_per_atom": 9, "magnetic_order": "antiferromagnetic"}, "notes_on_the_results": {"notes": ["Where the asymmetry is near 1, Vzz's sign and axis say little.", "The remaining notes are on the crystal's structure and ground state.", "The electrons with a U may settle in several states, and this is the lowest that a search found in this cell."]}, "run_times": {"this_property": ["r²SCAN+U single point with electric field gradients (40 atoms, 96 k-points, spin-polarised): 50 s on 16 vCPUs (AMD EPYC)."]}}